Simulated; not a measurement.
{"formula": "Ag2ZnSnTe3S", "space_group": "Cm", "property": "quasiparticle band gap", "method": {"name": "G₀W₀ from HSE06, without phonons or spin–orbit coupling", "program": "dft", "known_error": "In our tests on six crystals whose gaps in r²SCAN are too narrow to start from, G₀W₀ from HSE06 without spin–orbit coupling was 0.1 to 0.5 eV wider than the measured gap."}, "notes": ["Spin–orbit coupling on Sn and Te can narrow the gap by tenths of an eV or more where their p or d states form a band edge, above all a degenerate one.", "The DFT code gives the quasiparticle levels, and our own scripts extrapolate them in plane waves and k-points and interpolate them onto a denser mesh of k-points.", "The remaining notes are on the crystal's structure and ground state.", "r²SCAN+rVV10 puts Cu's and Ag's filled d levels too high, so such a compound's gap is typically 0.6 to 1.1 eV too narrow, and can close."], "values": {"band_gap_eV": 0.74, "gap_type": "direct", "valence_top_at": "Γ", "conduction_bottom_at": "Γ", "least_direct_gap_eV": 0.74, "numerical_error_eV": 0.07, "quasiparticle_weight_at_valence_top": 0.75, "quasiparticle_weight_at_conduction_bottom": 0.77, "gap_between_the_same_states_in_HSE06_eV": 0.47, "gap_between_the_same_states_with_bare_exchange_eV": 5.3, "band_gap_with_spin_orbit_eV": null}, "structure": {"cell": {"a": 8.418, "b": 8.656, "c": 7.628, "beta": 123.26}, "sites": [["Ag", "4b", 0, 0.2216, 0], ["Zn", "2a", 0.4659, 0, 0.4602], ["Sn", "2a", 0.9992, 0, 0.4731], ["Te", "2a", 0.6027, 0, 0.2151], ["Te", "4b", 0.1098, 0.262, 0.721], ["S", "2a", 0.1317, 0, 0.2521]], "relaxed_in": "r²SCAN+rVV10", "starting_structure": "a calculated one from the Open Quantum Materials Database"}, "ground_state": {"method": "r²SCAN+rVV10", "program": "dft", "energy_above_hull_meV_per_atom": 100, "band_gap_eV": 0.0, "band_gap_with_spin_orbit_eV": 0.0, "magnetic_order": "none"}, "notes_on_the_results": {"notes": ["On 64 k-points, with the screening and the empty bands cut off at 100 eV, G₀W₀'s gap is an unconverged 0.62 eV. Extrapolating the mesh, from 32 and 64 points, changes that by +0.06 eV. Extrapolating the basis, by runs with harder PAW files and cutoffs of up to 260 eV on a coarser mesh, and by a remainder that is fitted to higher cutoffs in small cells, changes it by +0.05 eV. The numerical error is about ±0.07 eV, mostly from the k-mesh.", "Spin–orbit coupling leaves r²SCAN with little or no gap, so its effect isn't estimated.", "The gap with spin–orbit coupling isn't given. The coupling's effect is taken from r²SCAN's band edges, and without a hybrid the crystal has hardly any gap."]}, "run_times": {"this_property": ["G₀W₀@HSE06 quasiparticle energies with their ground state, 4 runs (8 atoms): from 26 s (2 k-points, 1,185 bands, 165 eV screening cutoff) to 54 s (32 k-points, 587 bands, 100 eV screening cutoff) on 16 vCPUs, summing to 2.6 min.", "G₀W₀@HSE06 quasiparticle energies with their ground state (8 atoms, 64 k-points, 587 bands, 100 eV screening cutoff): 36 s on 60 vCPUs (AMD EPYC).", "G₀W₀@HSE06 quasiparticle energies with their ground state (8 atoms, 2 k-points, 587 bands, 100 eV screening cutoff): 21 s on 4 vCPUs (AMD EPYC).", "r²SCAN+rVV10 single point with band energies (8 atoms, 180 k-points, bands at 21 k-points): 10 s on 16 vCPUs (AMD EPYC).", "r²SCAN single point (8 atoms, 36 k-points): 5 s on 4 vCPUs (Intel Xeon 6975P-C).", "r²SCAN single point (8 atoms, 384 k-points): 13 s on 16 vCPUs (AMD EPYC).", "r²SCAN single point with band energies (8 atoms, 180 k-points, bands at 289 k-points): 27 s on 16 vCPUs (AMD EPYC).", "r²SCAN single point with band energies, 2 runs (8 atoms, 180 k-points): 23 s (bands at 3 k-points) and 33 s (bands at 30 k-points) on 4 vCPUs (AMD EPYC).", "r²SCAN+SOC single point with band energies (8 atoms, 128 k-points, with a search for the band edges over many further k-points): 42 s on 16 vCPUs (AMD EPYC).", "Together these used 1.8 vCPU-hours."]}}